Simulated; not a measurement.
{"formula": "Mg2Pd5InSi2", "space_group": "P4/mbm", "property": "optical response and colour of a metal", "method": {"name": "r²SCAN", "program": "dft", "known_error": "In our tests on 21 metals, its reflectance near 633 nm missed the measured one by 4 percentage points in the median, but by 19 to 28 in copper, TiN and AuAl₂, and in an earlier test by 38 in VN."}, "notes": ["The spectrum is that of independent particles, without local fields or spin–orbit coupling. The free electrons' damping isn't calculated, but taken as 0.1 eV. The transitions between bands are smeared by 0.1 eV, and their lifetimes, which would smooth peaks and dips, are left out.", "A reflectance is a flat surface's at normal incidence, and the colour is that of its mirror reflection in daylight. They and ε are means over polarisations. The film is free-standing and has that mean ε, and the sunlight is AM1.5G. The sphere is far smaller than the wavelength, and a value for a range is a mean over photon energy. The dip is the lowest clear local minimum from 390 to 750 nm, and its place is only rough.", "The lowest plasmon is taken as the first energy at which ε₁ rises through zero with an ε₂ under 2, or under 5 if that zero is sharp. The strongest peak of energy loss can lie far higher. Over 8 eV ε₁ often grazes zero, so the plasmon can be many eV wide, and another zero could have counted. Its energy hasn't been tested against measurement."], "structure": {"cell": {"a": 9.677, "c": 3.471}, "sites": [["Mg", "4g", 0.172, 0.672, 0], ["Pd", "2c", 0, 0.5, 0.5], ["Pd", "8j", 0.0726, 0.2118, 0.5], ["In", "2a", 0, 0, 0], ["Si", "4g", 0.3735, 0.8735, 0]], "relaxed_in": "r²SCAN", "starting_structure": "a calculated one from the Alexandria database"}, "values": {"unscreened_plasma_energy_of_free_electrons_eV": 4.11, "least_unscreened_plasma_energy_over_polarisations_eV": 3.39, "polarisation_of_plasmon_and_onset": "along c", "lowest_plasmon_eV": 17.08, "interband_onset_eV": null, "reflectance_percent": {"450 nm": 49, "550 nm": 54, "633 nm": 51, "650 nm": 53}, "permittivity_at_633_nm": {"ε1": -3.1, "ε2": 12}, "dip_in_reflectance": {"wavelength_nm": 610, "reflectance_percent": 51}, "interband_ε2": {"0.5 eV": 88, "0.75 eV": 55, "1 eV": 40, "1.25 eV": 26, "1.5 eV": 14, "2 eV": 12, "3 eV": 8.4, "5 eV": 5.8}, "plasmonic_quality_−ε1/ε2_at_633_nm": 0.25, "colour_CIELAB": {"L*": 78, "a*": -4, "b*": 4, "C*": 6}, "sunlight_absorbed_by_an_opaque_piece_percent": 36, "daylight_through_a_10_nm_film_percent": 32, "width_of_hyperbolic_range_eV": 0.0, "absorption_of_a_small_sphere_in_water_um2_per_um3": {"400 to 700 nm": 24, "700 to 1350 nm": 5.5}, "mean_interband_ε2_from_800_to_2500_nm": 41}, "ground_state": {"method": "r²SCAN", "program": "dft", "energy_above_hull_meV_per_atom": 60, "magnetic_order": "none"}, "notes_on_the_results": {"notes": ["The free electrons' plasma energy is 4.11 eV (3.4 across c and 5.3 along c). The plasmon is given for light polarised along c, where the crystal conducts best. That polarisation's ε₁ first rises through zero at 5.04 eV, but with an ε₂ of 5.5 that is too damped to count as a plasmon. The lowest zero that is sharp, or has little loss, is the plasmon at 17.08 eV.", "Up to 8 eV, the mean ε₂ of the transitions between bands has a local peak of 14 at 2.2 eV. For light polarised along c, the ε₂ of the transitions between bands is already over 1 at 0.3 eV, the lowest energy that is looked at, so no onset is given. A clear window, in which it stays under 1 just above the plasmon, is looked for only where the plasmon lies under 5 eV.", "At 633 nm, depending on the polarisation, it reflects 49% across c and 56% along c, a contrast of 7 points.", "The absorption of a small sphere of it in water has no strong, clear peak between 0.5 and 5 eV, but rises to 64 μm² per μm³ by 5 eV. The sphere's plasmon needs ε₁ near −3.5 and a small ε₂.", "From 3.89 eV to 5.03 eV, ε₁ is negative for one polarisation and positive for another, and that is the widest of several such stretches. But to count as hyperbolic it has to be larger in size than ε₂ in both, and no such range is 0.05 eV wide. Within that stretch it comes nearest at 4.32 eV, where ε is 0.95 + 6.7i across c and −1.1 + 5.3i along c."]}, "run_times": {"this_property": ["r²SCAN single point with independent-particle optics (20 atoms, 224 k-points, 112-point k-mesh for the optics, 281 bands, k·p interpolation between the k-points): 6.6 min on 4 vCPUs (Intel Xeon)."]}}